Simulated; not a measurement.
{"formula": "Rb2LiInP2", "space_group": "Ibam", "property": "relaxed structure and formation energy", "method": {"name": "r²SCAN+rVV10", "program": "dft"}, "notes": ["A learned potential took the relaxation's first steps, and DFT finished it. No distortion of lower symmetry was looked for, except any that an order of spins or orbitals brings, so the crystal may be unstable against one.", "The hull is built from a list of measured and predicted phases of these elements, in the same method. Most of those were relaxed by a learned potential and then loosely by DFT, which in a few left the potential's cell as it was.", "The formation energy is relative to bcc Rb, bcc Li, fcc In and black P (measured enthalpies usually start from red P or else from white P, which lies higher).", "Our list of phases has no other structure of this formula, so none was compared.", "The gap in r²SCAN+rVV10 is typically 20 to 30% too narrow, by our tests."], "values": {"formation_energy_eV_per_atom": -0.633, "energy_above_hull_meV_per_atom": 0, "cohesive_energy_eV_per_atom": 2.8, "band_gap_eV": 1.63, "gap_is_direct": false, "least_direct_gap_eV": 1.71, "density_g_per_cm3": 3.69, "volume_Å3_per_atom": 26.61, "magnetic_order": "none", "dimensions_of_bonding": 3, "is_polar": false, "nearest_neighbours_Å": {"In–P": 2.62, "Li–P": 2.72, "Rb–P": 3.41}, "neighbours": {"Rb": "5 P at 3.41 to 3.62 Å, 2 Li at 3.50 Å and 2 In at 3.61 Å [1 more P at 4.15 Å]", "Li": "4 P at 2.72 Å and 2 In at 3.18 Å [LiP₄ tetrahedron, angles 104 to 117°]", "In": "4 P at 2.62 Å, 2 Li at 3.18 Å and 2 In at 3.23 Å [InP₄ tetrahedron, angles 104 to 115°]", "P": "2 In at 2.62 Å, 2 Li at 2.72 Å and 5 Rb at 3.41 to 3.62 Å"}, "shortest_distances_of_other_pairs_Å": {"Li–Li": 3.23, "Rb–Rb": 3.92}, "lowest_mixture_of_other_formulas": [{"formula": "RbInP", "space_group": "C2/m", "share_of_atoms": 0.389, "formation_energy_eV_per_atom": -0.534, "structure_is_by_analogy": true}, {"formula": "Li3P", "space_group": "P6_3/mmc", "share_of_atoms": 0.222, "formation_energy_eV_per_atom": -0.792, "structure_is_from": "the Materials Project"}, {"formula": "Rb3InP2", "space_group": "Ibam", "share_of_atoms": 0.222, "formation_energy_eV_per_atom": -0.506, "structure_is_by_analogy": true}, {"formula": "Rb5P4", "space_group": "C2/m", "share_of_atoms": 0.167, "formation_energy_eV_per_atom": -0.521, "structure_is_by_analogy": true}], "energy_above_that_mixture_meV_per_atom": -50}, "structure": {"cell": {"a": 6.359, "b": 15.534, "c": 6.466}, "sites": [["Rb", "8j", 0.2317, 0.176, 0], ["Li", "4a", 0, 0, 0.25], ["In", "4b", 0.5, 0, 0.25], ["P", "8j", 0.237, 0.409, 0]], "relaxed_in": "r²SCAN+rVV10", "before_relaxation": {"source": "a calculated one, made by putting other elements into a structure from the Materials Project or the Crystallography Open Database and relaxing it with the learned potential PET-OMat", "space_group": "Ibam", "cell": {"a": 6.439, "b": 15.81, "c": 6.575}, "sites": [["Rb", "8j", 0.2316, 0.1735, 0], ["Li", "4a", 0, 0, 0.25], ["In", "4b", 0.5, 0, 0.25], ["P", "8j", 0.236, 0.4102, 0]]}}, "notes_on_the_results": {"notes": ["Through its 4 P, Li shares edges with 2 Li and 2 In, and corners with 4 In. Through its 4 P, In shares edges with 2 Li and 2 In, and corners with 4 Li. That count leaves out Rb.", "The relaxed crystal is itself among the listed phases, one from Alexandria.", "No moments survive from a start with parallel spins.", "The band gap is indirect, from the zone-boundary point k = (0, 1, 0) to Γ. The least direct gap lies at Γ. Here k is in the reciprocal axes of the conventional cell."], "on_the_method": {"known_error": "On compounds with a large volume per atom in our tests, it missed measured formation enthalpies by 0.06 eV per atom and volumes by 1.7% on average. Its competing phases and elements may have used any of our builds. Put on one zero, their energies agreed within 0.13 meV per atom in nine of ten, but about one magnetic run in fifty ended in another state."}}, "run_times": {"relaxation_and_ground_state": ["The learned potential PET-MAD, first guess at the structure, which DFT may not use (12 atoms): 13 s on 4 vCPUs (AMD EPYC).", "r²SCAN+rVV10 single point, 2 runs (12 atoms): 11 s (120 k-points) and 24 s (32 k-points, spin-polarised) on 4 vCPUs.", "r²SCAN+rVV10 relaxation (12 atoms, 32 k-points, 5 steps): 13 s on 4 vCPUs (AMD EPYC).", "r²SCAN+rVV10 single point with band energies (12 atoms, 32 k-points, bands at 47 k-points): 7 s on 16 vCPUs (AMD EPYC).", "r²SCAN+rVV10 single point with band energies (12 atoms, 32 k-points, bands at 8 k-points): 8 s on 4 vCPUs (AMD EPYC).", "Together these used 6.5 vCPU-minutes."]}}